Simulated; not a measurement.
{"material": "Pt₂Ge on AlGaN₂(000-1)", "family": "contacts to nitride semiconductors", "design": {"semiconductor": "AlGaN2", "face": "(000-1)", "contact": "Pt2Ge"}, "name": "Pt₂Ge on AlGaN₂(000-1)", "semiconductor": "AlGaN2", "semiconductor_face": "(000-1)", "contact": "Pt2Ge", "contact_structure": "Fe₂P type", "contact_space_group": "P-62m", "spin": "none, so any magnetic order is left out", "terminating_element": null, "segregated_element": null, "method": "Periodic cells of alternating semiconductor and contact, each with two interfaces and its own orientation of the contact, which takes the strain. The learned potential PET-MAD chose each cell's endings and arrangement. Our DFT code then relaxed all but the semiconductor's middle in r²SCAN (PAW, 480 eV). A barrier joins r²SCAN's Fermi level to the bulk's HSE06 band edges through the electrostatic potential in that middle, with spin–orbit coupling in the valence edge. It is the named face's, and the interface energy is the mean of that face's and the opposite one's. The interface energy is against the bulk semiconductor and the strained contact, whose strain energy is the learned potential's, at the chemical potentials given, which are in the middle of any range that is left free, and against the pure element for any added atoms. That with no reservoir has each cell at the potentials that favour it least, of those that the two crystals allow with the difference between the two mixed elements held as given. A relaxation has settled once its forces are under 0.12 eV/Å and the next step promises under 0.03 eV, or once they are under 0.35 eV/Å and two steps have gained under 0.03 eV.", "check_against_measurements": {"summary": "This method failed its comparison with measurements on such contacts. Against published electron barriers of 13 contacts on GaN and AlN, it was 1.16 eV off (root mean square), though studies of n-type and p-type layers differ by more than that among themselves. Within one study, the difference between two contacts was 1.00 eV off, which is worse than the 0.42 eV of predicting none. AlGaN₂, BN, most compounds and interface energies are unchecked. That comparison came before the search was made to favour stoichiometric faces, and a rerun of most of its cases was still worse than predicting none. The calculated gaps of GaN and AlN are 3.15 and 5.61 eV, against a measured 3.43 (Liu et al., MRS Proceedings) and 6.02 (Physical Review B 82, 075208, 2010). So these values are this method's, and aren't known to be a real contact's.", "properties": {}}, "notes": ["across this face the ordered alloy is a stack of pure planes, and each face is tried with only three of its four endings, so which parent compound's layer the contact meets, and a surplus of up to a plane, needn't be a preference", "on this polar face the barrier is rough, as the potential's slope in the semiconductor's middle is followed in a straight line to the face", "every interface is clean and at 0 K; the search lets the outer 3 to 4 Å of each crystal mix, which for a reactive metal can take up most or all of the contact, as that may be only 11 Å thick", "the search is short and can miss the lowest arrangement, and the barriers have no image lowering or band bending", "the k-mesh is shifted to leave out the zone's centre, so states at a band's very edge aren't sampled; a negative barrier means that the Fermi level lies in the band, and its size is rough", "VASP supplied the band edges' small steps from the k-mesh to the true extrema, and the spin–orbit shift", "the two mixed elements' chemical potentials differ as the energies of formation of AlN and GaN do, or as nearly as the contact allows", "in choosing the cells, any more or less N than a stoichiometric face has was priced at whichever end of the semiconductor's range of chemical potentials favours it least", "AlGaN₂ is an ordered crystal, which stands for the alloy with equal parts", "the search could add or remove outer atoms, so the element that meets the contact needn't be the one that usually ends this face"], "electron_barrier_eV": 2.06, "hole_barrier_eV": 2.13, "hse06_band_gap_eV": 4.18, "interface_energy_J_per_m2": 1.4, "interface_energy_with_no_reservoir_J_per_m2": 1.46, "values_are": "means over the cells", "cells_without_a_result": 0, "barrier_standard_error_eV": 0.36, "barrier_standard_error_is": "from these cells' scatter", "chemical_potentials_against_the_elements_eV": {"Al": -2.6, "Ga": -0.65, "N": -0.65, "Pt": -0.27, "Ge": -0.54}, "cells": [{"contact_face": "(10-10)", "contact_strains_percent": [1.8, -6.3], "area_angstrom2": 68.5, "formula": "Al40Ga32Ge21N72Pt42", "electron_barrier_eV": 2.41, "hole_barrier_eV": 1.77, "interface_energy_J_per_m2": 1.62, "rough_electron_barrier_at_the_opposite_face_eV": 2.18, "k_mesh": [4, 4, 1], "largest_force_eV_per_angstrom": 0.071, "relaxation_settled": true, "thickest_mixed_layer_angstrom": 0.0, "contact_atoms": 63, "contact_atoms_over_3.6_angstrom_from_the_semiconductors": 44, "structure_from_the_learned_potential": {"lattice_angstrom": [[6.291, 0.0, 0.0], [0.0, 10.896, 0.0], [0.659, 4.668, 37.895]], "species": ["Pt", "Pt", "Pt", "Pt", "Pt", "Pt", "Ge", "Ge", "Ge", "Ge", "Ge", "Ge", "Pt", "Pt", "Pt", "Pt", "Pt", "Pt", "Pt", "Al", "Al", "Al", "Al", "Al", "Al", "Al", "Al", "N", "N", "N", "N", "N", "N", "N", "N", "Ga", "Ga", "Ga", "Ga", "Ga", "Ga", "Ga", "Ga", "N", "N", "N", "N", "N", "N", "N", "N", "Al", "Al", "Al", "Al", "Al", "Al", "Al", "Al", "N", "N", "N", "N", "N", "N", "N", "N", "Ga", "Ga", "Ga", "Ga", "Ga", "Ga", "Ga", "Ga", "N", "N", "N", "N", "N", "N", "N", "N", "Al", "Al", "Al", "Al", "Al", "Al", "Al", "Al", "N", "N", "N", "N", "N", "N", "N", "N", "Ga", "Ga", "Ga", "Ga", "Ga", "Ga", "Ga", "Ga", "N", "N", "N", "N", "N", "N", "N", "N", "Al", "Al", "Al", "Al", "Al", "Al", "Al", "Al", "N", "N", "N", "N", "N", "N", "N", "N", "Ga", "Ga", "Ga", "Ga", "Ga", "Ga", "Ga", "Ga", "N", "N", "N", "N", "N", "N", "N", "N", "Al", "Al", "Al", "Al", "Al", "Al", "Al", "Al", "N", "N", "N", "N", "N", "N", "N", "N", "Ge", "Ge", "Pt", "Ge", "Pt", "Pt", "Pt", "Pt", "Pt", "Pt", "Pt", "Pt", "Ge", "Ge", "Pt", "Ge", "Pt", "Pt", "Pt", "Pt", "Pt", "Pt", "Pt", "Ge", "Ge", "Ge", "Pt", "Pt", "Pt", "Ge", "Ge", "Ge", "Pt", "Pt", "Pt", "Pt", "Pt", "Pt", "Ge", "Ge", "Ge", "Pt", "Pt", "Pt"], "cartesian_positions_angstrom": [[2.964, 1.272, -15.294], [5.19, 3.051, -15.109], [2.947, 4.776, -15.268], [5.212, 10.369, -15.198], [5.183, 6.551, -15.196], [3.051, 8.46, -15.309], [1.365, 6.659, -15.149], [1.381, 10.271, -15.151], [1.303, 3.011, -14.761], [5.166, 1.186, -13.298], [5.145, 4.875, -13.282], [4.731, 8.467, -13.349], [3.299, 10.474, -13.018], [3.246, 6.492, -12.874], [3.604, 3.001, -12.777], [0.481, 7.089, -12.698], [0.626, 9.77, -12.74], [1.267, 4.489, -12.647], [1.239, 1.533, -12.704], [1.54, 8.149, -10.59], [3.15, 10.874, -10.559], [3.12, 5.487, -10.519], [1.573, 2.772, -10.515], [4.653, 2.746, -10.478], [0.074, 5.447, -10.471], [0.062, 0.026, -10.484], [4.723, 8.121, -10.463], [4.738, 0.904, -9.977], [3.14, 9.041, -9.976], [6.249, 3.621, -9.917], [4.751, 6.322, -9.927], [6.268, 9.087, -9.921], [1.619, 0.926, -9.894], [3.119, 3.683, -9.863], [1.588, 6.376, -9.836], [4.721, 0.903, -7.964], [3.137, 9.067, -7.969], [6.278, 3.624, -7.929], [3.133, 3.648, -7.902], [4.727, 6.339, -7.925], [1.59, 0.914, -7.922], [1.58, 6.363, -7.895], [-0.001, 9.08, -7.929], [4.712, 8.166, -7.299], [3.16, 10.881, -7.301], [0.002, 0.005, -7.296], [4.707, 2.711, -7.286], [1.562, 2.726, -7.272], [0.003, 5.438, -7.269], [1.57, 8.186, -7.274], [3.155, 5.456, -7.254], [6.292, 5.445, -5.371], [1.575, 8.178, -5.375], [-0.0, 0.002, -5.386], [1.57, 2.724, -5.373], [3.15, 5.45, -5.364], [4.717, 8.171, -5.387], [3.152, 10.891, -5.39], [4.717, 2.718, -5.381], [4.722, 6.359, -4.809], [-0.003, 9.081, -4.819], [4.718, 0.904, -4.816], [-0.004, 3.628, -4.81], [1.573, 6.358, -4.811], [3.148, 9.079, -4.815], [1.576, 0.903, -4.82], [3.145, 3.629, -4.811], [4.718, 6.356, -2.846], [0.0, 9.08, -2.846], [4.718, 0.908, -2.846], [0.0, 3.632, -2.846], [1.573, 6.356, -2.846], [3.145, 9.08, -2.846], [1.573, 0.908, -2.846], [3.145, 3.632, -2.846], [6.291, 5.448, -2.178], [1.573, 8.172, -2.178], [0.0, 0.0, -2.178], [1.573, 2.724, -2.178], [3.145, 5.448, -2.178], [4.718, 8.172, -2.178], [3.145, 10.896, -2.178], [4.718, 2.724, -2.178], [6.291, 5.448, -0.286], [1.573, 8.172, -0.286], [0.0, 0.0, -0.286], [1.573, 2.724, -0.286], [3.145, 5.448, -0.286], [4.718, 8.172, -0.286], [3.145, 10.896, -0.286], [4.718, 2.724, -0.286], [4.718, 6.356, 0.286], [0.0, 9.08, 0.286], [4.718, 0.908, 0.286], [0.0, 3.632, 0.286], [1.573, 6.356, 0.286], [3.145, 9.08, 0.286], [1.573, 0.908, 0.286], [3.145, 3.632, 0.286], [4.718, 6.356, 2.252], [0.0, 9.08, 2.252], [4.718, 0.908, 2.252], [0.0, 3.632, 2.252], [1.573, 6.356, 2.252], [3.145, 9.08, 2.252], [1.573, 0.908, 2.252], [3.145, 3.632, 2.252], [6.291, 5.448, 2.919], [1.573, 8.172, 2.919], [0.0, 0.0, 2.919], [1.573, 2.724, 2.919], [3.145, 5.448, 2.919], [4.718, 8.172, 2.919], [3.145, 10.896, 2.919], [4.718, 2.724, 2.919], [6.295, 5.447, 4.814], [1.572, 8.172, 4.808], [0.001, 0.002, 4.81], [1.575, 2.724, 4.814], [3.147, 5.445, 4.812], [4.718, 8.174, 4.813], [3.143, 10.899, 4.818], [4.719, 2.721, 4.814], [4.719, 6.356, 5.372], [0.002, 9.086, 5.388], [4.721, 0.904, 5.398], [0.0, 3.626, 5.387], [1.576, 6.359, 5.382], [3.14, 9.082, 5.38], [1.566, 0.91, 5.401], [3.148, 3.626, 5.396], [0.006, 9.087, 7.347], [0.006, 3.623, 7.345], [4.716, 6.353, 7.328], [3.128, 9.082, 7.337], [1.587, 6.36, 7.341], [4.727, 0.899, 7.361], [3.152, 3.626, 7.365], [1.554, 0.92, 7.371], [0.007, 5.445, 7.963], [4.714, 8.182, 7.965], [3.153, 5.446, 8.001], [3.137, 0.006, 7.991], [4.732, 2.708, 8.044], [1.563, 8.174, 8.034], [1.571, 2.735, 8.046], [6.286, 10.884, 8.082], [0.019, 5.496, 9.83], [4.68, 8.167, 9.834], [3.085, -0.006, 9.86], [3.16, 5.448, 9.918], [4.713, 2.718, 9.938], [1.581, 8.146, 9.947], [1.593, 2.731, 9.959], [0.019, 10.889, 10.001], [4.734, 6.376, 10.332], [3.137, 9.092, 10.393], [1.588, 6.338, 10.411], [3.17, 3.635, 10.445], [1.568, 0.925, 10.467], [6.291, 3.67, 10.476], [4.684, 0.873, 10.524], [6.263, 9.032, 10.531], [6.075, 4.118, 12.318], [5.853, 8.66, 12.395], [4.94, 6.368, 12.454], [4.24, 0.609, 12.363], [1.684, 5.894, 12.503], [3.4, 9.168, 12.496], [3.612, 3.881, 12.546], [1.939, 1.516, 12.573], [0.269, 10.616, 13.627], [1.1, 3.741, 14.32], [0.389, 7.35, 14.467], [5.178, 2.107, 14.016], [2.09, 9.216, 14.65], [2.531, 5.768, 14.799], [4.819, 4.975, 14.809], [2.772, 1.926, 14.789], [4.603, 9.09, 14.946], [0.762, 1.906, 16.566], [0.757, 5.593, 16.693], [0.498, 9.435, 16.779], [2.949, 3.676, 16.55], [2.846, 7.534, 16.547], [2.862, 10.938, 16.318], [5.4, 3.692, 16.863], [5.308, 7.4, 16.711], [5.289, 11.262, 15.881], [4.447, 1.644, 18.064], [4.3, 5.61, 18.249], [4.32, 9.516, 18.233], [2.112, 2.241, 18.678], [1.962, 6.034, 18.809], [1.972, 9.274, 18.788], [0.262, 4.012, 19.064], [-0.045, 7.62, 19.099], [0.437, 11.247, 18.99], [3.065, 4.008, 20.288], [3.414, 7.666, 20.338], [3.122, 11.304, 20.298], [4.959, 2.285, 20.427], [5.08, 5.691, 20.619], [5.078, 9.68, 20.587], [0.977, 2.206, 21.148], [1.136, 6.029, 21.189], [1.127, 9.359, 21.162]]}, "structure_relaxed_in_r2scan": {"lattice_angstrom": [[6.291, 0.0, 0.0], [0.0, 10.896, 0.0], [0.602, 4.387, 37.903]], "species": ["Pt", "Pt", "Pt", "Pt", "Pt", "Pt", "Ge", "Ge", "Ge", "Ge", "Ge", "Ge", "Pt", "Pt", "Pt", "Pt", "Pt", "Pt", "Pt", "Al", "Al", "Al", "Al", "Al", "Al", "Al", "Al", "N", "N", "N", "N", "N", "N", "N", "N", "Ga", "Ga", "Ga", "Ga", "Ga", "Ga", "Ga", "Ga", "N", "N", "N", "N", "N", "N", "N", "N", "Al", "Al", "Al", "Al", "Al", "Al", "Al", "Al", "N", "N", "N", "N", "N", "N", "N", "N", "Ga", "Ga", "Ga", "Ga", "Ga", "Ga", "Ga", "Ga", "N", "N", "N", "N", "N", "N", "N", "N", "Al", "Al", "Al", "Al", "Al", "Al", "Al", "Al", "N", "N", "N", "N", "N", "N", "N", "N", "Ga", "Ga", "Ga", "Ga", "Ga", "Ga", "Ga", "Ga", "N", "N", "N", "N", "N", "N", "N", "N", "Al", "Al", "Al", "Al", "Al", "Al", "Al", "Al", "N", "N", "N", "N", "N", "N", "N", "N", "Ga", "Ga", "Ga", "Ga", "Ga", "Ga", "Ga", "Ga", "N", "N", "N", "N", "N", "N", "N", "N", "Al", "Al", "Al", "Al", "Al", "Al", "Al", "Al", "N", "N", "N", "N", "N", "N", "N", "N", "Ge", "Ge", "Pt", "Ge", "Pt", "Pt", "Pt", "Pt", "Pt", "Pt", "Pt", "Pt", "Ge", "Ge", "Pt", "Ge", "Pt", "Pt", "Pt", "Pt", "Pt", "Pt", "Pt", "Ge", "Ge", "Ge", "Pt", "Pt", "Pt", "Ge", "Ge", "Ge", "Pt", "Pt", "Pt", "Pt", "Pt", "Pt", "Ge", "Ge", "Ge", "Pt", "Pt", "Pt"], "cartesian_positions_angstrom": [[3.099, 1.262, -15.356], [5.317, 3.064, -15.049], [3.073, 4.803, -15.322], [5.279, 10.355, -15.202], [5.26, 6.568, -15.17], [3.139, 8.459, -15.275], [1.435, 6.662, -15.183], [1.453, 10.287, -15.226], [1.45, 3.021, -14.866], [5.2, 1.167, -13.294], [5.19, 4.896, -13.263], [4.824, 8.5, -13.288], [3.323, 10.434, -13.067], [3.323, 6.552, -12.924], [3.634, 3.014, -12.882], [0.598, 7.149, -12.715], [0.656, 9.867, -12.735], [1.331, 4.528, -12.666], [1.296, 1.603, -12.754], [1.509, 8.149, -10.558], [3.124, 10.85, -10.587], [3.102, 5.486, -10.546], [1.551, 2.768, -10.538], [4.617, 2.742, -10.511], [0.071, 5.43, -10.482], [0.039, 0.002, -10.47], [4.679, 8.112, -10.425], [4.708, 0.897, -9.984], [3.105, 9.036, -9.939], [6.224, 3.606, -9.922], [4.742, 6.305, -9.921], [6.232, 9.07, -9.888], [1.6, 0.914, -9.895], [3.095, 3.681, -9.865], [1.576, 6.369, -9.823], [4.704, 0.901, -7.984], [3.118, 9.065, -7.959], [6.264, 3.614, -7.949], [3.121, 3.645, -7.923], [4.717, 6.327, -7.937], [1.579, 0.912, -7.94], [1.569, 6.354, -7.897], [-0.019, 9.075, -7.922], [4.696, 8.156, -7.288], [3.147, 10.882, -7.292], [-0.011, 0.006, -7.293], [4.693, 2.707, -7.285], [1.551, 2.723, -7.272], [-0.008, 5.427, -7.265], [1.554, 8.178, -7.259], [3.146, 5.451, -7.247], [6.284, 5.44, -5.375], [1.564, 8.174, -5.372], [-0.008, 0.002, -5.391], [1.562, 2.722, -5.38], [3.143, 5.447, -5.366], [4.707, 8.167, -5.386], [3.144, 10.891, -5.391], [4.708, 2.716, -5.387], [4.716, 6.356, -4.801], [-0.012, 9.082, -4.811], [4.712, 0.905, -4.809], [-0.011, 3.626, -4.805], [1.566, 6.356, -4.803], [3.14, 9.079, -4.807], [1.569, 0.903, -4.813], [3.138, 3.628, -4.805], [4.718, 6.356, -2.846], [0.0, 9.08, -2.846], [4.718, 0.908, -2.846], [0.0, 3.632, -2.846], [1.573, 6.356, -2.846], [3.145, 9.08, -2.846], [1.573, 0.908, -2.846], [3.145, 3.632, -2.846], [6.291, 5.448, -2.178], [1.573, 8.172, -2.178], [0.0, 0.0, -2.178], [1.573, 2.724, -2.178], [3.145, 5.448, -2.178], [4.718, 8.172, -2.178], [3.145, 10.896, -2.178], [4.718, 2.724, -2.178], [6.291, 5.448, -0.286], [1.573, 8.172, -0.286], [0.0, 0.0, -0.286], [1.573, 2.724, -0.286], [3.145, 5.448, -0.286], [4.718, 8.172, -0.286], [3.145, 10.896, -0.286], [4.718, 2.724, -0.286], [4.718, 6.356, 0.286], [0.0, 9.08, 0.286], [4.718, 0.908, 0.286], [0.0, 3.632, 0.286], [1.573, 6.356, 0.286], [3.145, 9.08, 0.286], [1.573, 0.908, 0.286], [3.145, 3.632, 0.286], [4.718, 6.356, 2.252], [0.0, 9.08, 2.252], [4.718, 0.908, 2.252], [0.0, 3.632, 2.252], [1.573, 6.356, 2.252], [3.145, 9.08, 2.252], [1.573, 0.908, 2.252], [3.145, 3.632, 2.252], [6.291, 5.448, 2.919], [1.573, 8.172, 2.919], [0.0, 0.0, 2.919], [1.573, 2.724, 2.919], [3.145, 5.448, 2.919], [4.718, 8.172, 2.919], [3.145, 10.896, 2.919], [4.718, 2.724, 2.919], [6.297, 5.459, 4.814], [1.577, 8.185, 4.808], [0.006, 0.014, 4.813], [1.578, 2.733, 4.816], [3.151, 5.456, 4.814], [4.722, 8.187, 4.812], [3.147, 10.911, 4.82], [4.723, 2.731, 4.814], [4.723, 6.372, 5.367], [0.008, 9.1, 5.384], [4.728, 0.918, 5.399], [0.004, 3.639, 5.383], [1.581, 6.374, 5.376], [3.146, 9.097, 5.379], [1.572, 0.923, 5.406], [3.153, 3.637, 5.393], [0.018, 9.116, 7.344], [0.012, 3.643, 7.344], [4.724, 6.38, 7.323], [3.143, 9.114, 7.337], [1.596, 6.384, 7.34], [4.74, 0.923, 7.367], [3.16, 3.644, 7.363], [1.569, 0.945, 7.381], [0.012, 5.467, 7.942], [4.728, 8.212, 7.958], [3.164, 5.465, 7.978], [3.153, 0.035, 8.002], [4.741, 2.733, 8.045], [1.578, 8.206, 8.018], [1.579, 2.763, 8.047], [6.301, 10.911, 8.079], [0.024, 5.532, 9.812], [4.698, 8.2, 9.834], [3.113, 0.034, 9.885], [3.171, 5.48, 9.891], [4.723, 2.755, 9.947], [1.605, 8.179, 9.931], [1.602, 2.769, 9.967], [0.048, 10.927, 10.001], [4.741, 6.413, 10.307], [3.163, 9.128, 10.406], [1.597, 6.371, 10.35], [3.179, 3.672, 10.45], [1.594, 0.969, 10.478], [6.297, 3.717, 10.488], [4.72, 0.911, 10.533], [6.289, 9.068, 10.534], [6.071, 4.219, 12.316], [5.895, 8.711, 12.39], [4.912, 6.444, 12.436], [4.354, 0.637, 12.394], [1.713, 6.086, 12.46], [3.427, 9.235, 12.506], [3.626, 3.919, 12.547], [2.025, 1.48, 12.596], [0.243, 10.665, 13.706], [1.078, 3.715, 14.257], [0.435, 7.506, 14.43], [5.167, 2.141, 14.08], [2.16, 9.361, 14.688], [2.557, 5.75, 14.667], [4.873, 5.058, 14.75], [2.794, 1.884, 14.817], [4.608, 9.249, 15.027], [0.692, 1.985, 16.513], [0.737, 5.599, 16.65], [0.617, 9.265, 16.753], [2.877, 3.779, 16.415], [2.818, 7.455, 16.404], [2.84, 11.044, 16.486], [5.322, 3.748, 16.782], [5.255, 7.349, 16.616], [5.288, 11.149, 16.524], [4.212, 1.982, 18.224], [4.209, 5.601, 18.214], [4.237, 9.252, 18.201], [1.861, 1.979, 18.72], [1.879, 5.715, 18.813], [1.9, 9.223, 18.822], [0.092, 3.826, 19.048], [-0.002, 7.428, 19.022], [0.051, 11.081, 18.945], [3.119, 3.795, 20.245], [3.25, 7.433, 20.265], [3.153, 11.076, 20.264], [5.036, 1.992, 20.546], [5.092, 5.589, 20.548], [5.082, 9.348, 20.54], [1.075, 1.956, 21.132], [1.138, 5.718, 21.206], [1.129, 9.15, 21.18]]}}, {"contact_face": "(0001)", "contact_strains_percent": [-6.3, -6.3], "area_angstrom2": 34.3, "formula": "Al20Ga16Ge11N36Pt20", "electron_barrier_eV": 1.7, "hole_barrier_eV": 2.48, "interface_energy_J_per_m2": 1.17, "rough_electron_barrier_at_the_opposite_face_eV": 2.03, "k_mesh": [6, 6, 1], "largest_force_eV_per_angstrom": 0.107, "relaxation_settled": true, "thickest_mixed_layer_angstrom": 0.0, "contact_atoms": 31, "contact_atoms_over_3.6_angstrom_from_the_semiconductors": 22, "structure_from_the_learned_potential": {"lattice_angstrom": [[6.291, 0.0, 0.0], [3.145, 5.448, 0.0], [-0.666, -0.087, 37.693]], "species": ["Pt", "Pt", "Pt", "Ge", "Ge", "Ge", "Pt", "Pt", "Pt", "Al", "Al", "Al", "Al", "N", "N", "N", "N", "Ga", "Ga", "Ga", "Ga", "N", "N", "N", "N", "Al", "Al", "Al", "Al", "N", "N", "N", "N", "Ga", "Ga", "Ga", "Ga", "N", "N", "N", "N", "Al", "Al", "Al", "Al", "N", "N", "N", "N", "Ga", "Ga", "Ga", "Ga", "N", "N", "N", "N", "Al", "Al", "Al", "Al", "N", "N", "N", "N", "Ga", "Ga", "Ga", "Ga", "N", "N", "N", "N", "Al", "Al", "Al", "Al", "N", "N", "N", "N", "Ge", "Ge", "Pt", "Pt", "Pt", "Pt", "Ge", "Pt", "Pt", "Pt", "Pt", "Ge", "Ge", "Ge", "Pt", "Pt", "Pt", "Pt", "Pt", "Pt", "Ge", "Ge"], "cartesian_positions_angstrom": [[5.264, 4.015, -14.926], [4.821, 0.999, -15.014], [1.4, 2.112, -14.928], [2.776, 4.207, -14.982], [2.884, 0.508, -13.307], [5.948, 2.376, -13.026], [0.503, 0.122, -13.023], [3.579, 2.756, -12.804], [7.539, 4.173, -12.662], [3.152, 5.431, -10.543], [7.904, 2.781, -10.518], [4.64, 2.714, -10.431], [6.353, 5.386, -10.513], [1.62, 0.92, -10.013], [4.732, 0.896, -9.92], [6.253, 3.588, -9.899], [3.138, 3.666, -9.822], [1.586, 0.914, -7.978], [4.726, 0.901, -7.931], [6.279, 3.617, -7.916], [3.141, 3.646, -7.881], [3.145, -0.004, -7.298], [7.857, 2.715, -7.281], [0.018, 0.022, -7.279], [4.711, 2.712, -7.266], [0.007, 0.008, -5.376], [7.863, 2.719, -5.377], [6.291, 5.448, -5.385], [4.718, 2.72, -5.37], [4.718, 0.904, -4.813], [6.291, 3.631, -4.815], [1.578, 0.907, -4.809], [3.144, 3.634, -4.817], [4.718, 0.908, -2.846], [6.291, 3.632, -2.846], [1.573, 0.908, -2.846], [3.145, 3.632, -2.846], [0.0, 0.0, -2.178], [7.864, 2.724, -2.178], [6.291, 5.448, -2.178], [4.718, 2.724, -2.178], [0.0, 0.0, -0.286], [7.864, 2.724, -0.286], [6.291, 5.448, -0.286], [4.718, 2.724, -0.286], [4.718, 0.908, 0.286], [6.291, 3.632, 0.286], [1.573, 0.908, 0.286], [3.145, 3.632, 0.286], [4.718, 0.908, 2.252], [6.291, 3.632, 2.252], [1.573, 0.908, 2.252], [3.145, 3.632, 2.252], [0.0, 0.0, 2.919], [7.864, 2.724, 2.919], [6.291, 5.448, 2.919], [4.718, 2.724, 2.919], [0.002, -0.001, 4.81], [7.865, 2.725, 4.808], [6.292, 5.446, 4.812], [4.72, 2.727, 4.808], [4.72, 0.911, 5.381], [6.292, 3.628, 5.396], [1.572, 0.91, 5.385], [3.146, 3.63, 5.396], [4.72, 0.923, 7.33], [1.571, 0.918, 7.335], [6.292, 3.618, 7.359], [3.146, 3.623, 7.359], [6.286, 0.007, 8.001], [3.149, 0.006, 7.978], [1.576, 2.717, 8.047], [4.716, 2.72, 8.051], [9.427, 5.426, 9.868], [6.301, 5.424, 9.834], [4.72, 2.75, 9.967], [7.87, 2.744, 9.962], [3.145, 3.648, 10.472], [6.301, 3.652, 10.432], [1.583, 0.884, 10.455], [4.706, 0.9, 10.491], [1.616, 0.409, 12.284], [4.642, 0.519, 12.364], [3.142, 4.054, 12.647], [6.288, 3.946, 12.608], [2.97, 1.558, 13.946], [6.345, 1.399, 13.824], [7.78, 3.499, 14.563], [4.847, 3.415, 14.842], [6.744, 4.007, 16.829], [3.111, 2.399, 16.857], [2.945, 5.06, 15.937], [5.287, 5.753, 15.989], [5.464, 1.802, 16.692], [2.0, 4.048, 18.765], [3.532, 0.571, 18.917], [4.393, 4.397, 18.372], [0.958, 1.743, 18.528], [6.649, 4.005, 20.851], [2.964, 2.679, 20.762], [2.84, 5.69, 20.59], [5.181, 5.91, 21.132], [5.161, 2.425, 19.713]]}, "structure_relaxed_in_r2scan": {"lattice_angstrom": [[6.291, 0.0, 0.0], [3.145, 5.448, 0.0], [-0.71, -0.024, 37.713]], "species": ["Pt", "Pt", "Pt", "Ge", "Ge", "Ge", "Pt", "Pt", "Pt", "Al", "Al", "Al", "Al", "N", "N", "N", "N", "Ga", "Ga", "Ga", "Ga", "N", "N", "N", "N", "Al", "Al", "Al", "Al", "N", "N", "N", "N", "Ga", "Ga", "Ga", "Ga", "N", "N", "N", "N", "Al", "Al", "Al", "Al", "N", "N", "N", "N", "Ga", "Ga", "Ga", "Ga", "N", "N", "N", "N", "Al", "Al", "Al", "Al", "N", "N", "N", "N", "Ga", "Ga", "Ga", "Ga", "N", "N", "N", "N", "Al", "Al", "Al", "Al", "N", "N", "N", "N", "Ge", "Ge", "Pt", "Pt", "Pt", "Pt", "Ge", "Pt", "Pt", "Pt", "Pt", "Ge", "Ge", "Ge", "Pt", "Pt", "Pt", "Pt", "Pt", "Pt", "Ge", "Ge"], "cartesian_positions_angstrom": [[5.266, 4.017, -15.01], [4.791, 0.916, -15.036], [1.4, 2.081, -14.981], [2.779, 4.155, -15.015], [2.885, 0.515, -13.289], [5.966, 2.415, -13.098], [0.491, 0.125, -13.08], [3.608, 2.778, -12.838], [7.576, 4.184, -12.656], [3.157, 5.444, -10.561], [7.882, 2.796, -10.509], [4.627, 2.712, -10.448], [6.354, 5.387, -10.501], [1.618, 0.927, -9.997], [4.736, 0.9, -9.913], [6.231, 3.59, -9.882], [3.131, 3.678, -9.825], [1.583, 0.917, -7.986], [4.726, 0.904, -7.94], [6.269, 3.619, -7.923], [3.138, 3.65, -7.893], [3.144, -0.0, -7.292], [7.853, 2.72, -7.278], [0.016, 0.025, -7.272], [4.703, 2.713, -7.259], [0.005, 0.01, -5.379], [7.859, 2.721, -5.382], [6.289, 5.45, -5.389], [4.714, 2.721, -5.372], [4.716, 0.905, -4.806], [6.288, 3.633, -4.81], [1.576, 0.91, -4.804], [3.141, 3.636, -4.811], [4.718, 0.908, -2.846], [6.291, 3.632, -2.846], [1.573, 0.908, -2.846], [3.145, 3.632, -2.846], [0.0, 0.0, -2.178], [7.864, 2.724, -2.178], [6.291, 5.448, -2.178], [4.718, 2.724, -2.178], [0.0, 0.0, -0.286], [7.864, 2.724, -0.286], [6.291, 5.448, -0.286], [4.718, 2.724, -0.286], [4.718, 0.908, 0.286], [6.291, 3.632, 0.286], [1.573, 0.908, 0.286], [3.145, 3.632, 0.286], [4.718, 0.908, 2.252], [6.291, 3.632, 2.252], [1.573, 0.908, 2.252], [3.145, 3.632, 2.252], [0.0, 0.0, 2.919], [7.864, 2.724, 2.919], [6.291, 5.448, 2.919], [4.718, 2.724, 2.919], [0.0, -0.006, 4.809], [7.864, 2.721, 4.809], [6.291, 5.441, 4.812], [4.719, 2.722, 4.808], [4.72, 0.906, 5.382], [6.292, 3.623, 5.395], [1.572, 0.905, 5.384], [3.146, 3.626, 5.398], [4.721, 0.912, 7.332], [1.57, 0.908, 7.336], [6.293, 3.606, 7.359], [3.146, 3.615, 7.362], [6.288, -0.002, 8.006], [3.148, -0.006, 7.972], [1.578, 2.706, 8.043], [4.717, 2.709, 8.044], [9.427, 5.413, 9.882], [6.298, 5.405, 9.831], [4.712, 2.733, 9.963], [7.874, 2.726, 9.962], [3.145, 3.636, 10.47], [6.299, 3.63, 10.418], [1.59, 0.867, 10.463], [4.697, 0.885, 10.482], [1.643, 0.413, 12.303], [4.613, 0.514, 12.358], [3.145, 4.08, 12.651], [6.296, 3.913, 12.571], [2.97, 1.629, 13.929], [6.322, 1.4, 13.775], [7.755, 3.54, 14.588], [4.876, 3.43, 14.821], [6.746, 4.03, 16.834], [3.108, 2.426, 16.805], [2.973, 5.08, 15.954], [5.298, 5.777, 15.954], [5.468, 1.819, 16.696], [2.017, 4.077, 18.742], [3.546, 0.59, 18.889], [4.417, 4.411, 18.372], [0.975, 1.765, 18.526], [6.625, 4.018, 20.806], [2.955, 2.696, 20.741], [2.831, 5.7, 20.616], [5.176, 5.939, 21.096], [5.155, 2.411, 19.691]]}}], "notes_on_the_results": {"notes": ["the search could add or remove atoms at the chemical potentials given, as if from a reservoir, and the interface energy includes what that gained; had the two crystals been their only source, with pure elements left over or the alloy's proportions shifted, the same cells would give 1.46 J/m², or less if those elements reacted in turn"]}, "run_times": ["structure search with the learned potential PET-MAD, 2 runs (103 to 207 atoms): 470 to 1,414 s each on 16 vCPUs (AMD EPYC).", "r²SCAN relaxation in our DFT code, 2 runs (103 to 207 atoms): 221 to 324 s each on 16 vCPUs (AMD EPYC).", "r²SCAN single point in our DFT code (207 atoms): 2,465 s on 16 vCPUs (Intel Xeon).", "r²SCAN single point in our DFT code (103 atoms): 231 s on 16 vCPUs (Intel Xeon)."]}